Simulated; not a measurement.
{"formula": "Hf5VRu4", "space_group": "P4/mmm", "property": "Bader charges", "method": {"name": "r²SCAN, with Bader's analysis of the density", "program": "our DFT code", "known_error": "In our tests on over 100 crystals, our DFT code's and VASP's mean charges of an element differed by 0.01 e in the median, and by about 0.3 e at most, in perchlorates, where our DFT code's match a calculation with all the electrons."}, "notes": ["Sites are numbered by element in the order of the structure's list, and are given only where an element's atoms differ by 0.05 e or more.", "A Bader charge is not an oxidation state: in a salt it's usually smaller, and in an alloy it also counts how the atoms share the space.", "Our own script averages the atoms' charges, and gives any maximum of the density on a bond between two like atoms of a non-metal or metalloid to those atoms.", "Electrons between the atoms, as in an electride, count as an atom's unless the density has a maximum there.", "The values leave out spin–orbit coupling.", "The remaining notes are on the crystal's structure and ground state.", "r²SCAN can give a metal moments that are too large, or that the real one lacks, and can choose the wrong order."], "values": {"mean_charges_e": {"Hf": 1.42, "V": -0.46, "Ru": -1.66}, "charges_of_unlike_sites_e": {"Hf1": 1.58, "Hf2": 1.58, "Hf3": 1.18, "Ru1": -1.6, "Ru2": -1.72}, "mean_basin_volumes_Å3": {"Hf": 13.7, "V": 17.7, "Ru": 21.4}}, "structure": {"cell": {"a": 3.247, "c": 16.326}, "sites": [["Hf", "1a", 0, 0, 0], ["Hf", "2g", 0, 0, 0.1972], ["Hf", "2g", 0, 0, 0.3941], ["V", "1d", 0.5, 0.5, 0.5], ["Ru", "2h", 0.5, 0.5, 0.0989], ["Ru", "2h", 0.5, 0.5, 0.2968]], "relaxed_in": "r²SCAN", "starting_structure": "a calculated one from the Alexandria database"}, "ground_state": {"method": "r²SCAN", "program": "our DFT code", "energy_above_hull_meV_per_atom": 0, "magnetic_order": "antiferromagnetic"}, "run_times": {"this_property": ["Our DFT code, r²SCAN single point with Bader charges (40 atoms, 256 k-points, spin-polarised): 4.9 min on 16 vCPUs (AMD EPYC)."]}}